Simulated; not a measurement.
{"formula": "Ba4Th3PuN8", "space_group": "R-3m", "property": "magnetic ground state among collinear orders", "method": {"name": "r²SCAN", "program": "dft", "known_error": "On compounds of Ce, Yb and the actinides in our tests, it told rightly whether a magnet has a net moment or is an antiferromagnet in 29 of 41, and gave moments to 30 of 43 that have no magnetic order."}, "notes": ["The moments are spins alone, and a site's is that within a sphere whose radius is about 0.4 of its atom's shortest bond.", "A label such as N2 counts that element's sites, in the structure's order.", "The values with spin–orbit coupling rest on a further run, with no atom moved and the spins started along c. All the others leave it out. A small change in an actinide's spin doesn't show that the coupling matters little.", "A partly filled 5f shell has several states in r²SCAN, and a calculation can end in one that is up to 0.1 eV per atom above the lowest, with another gap and another ranking of the magnetic orders. In our tests, r²SCAN's volumes for metals with moments on plutonium ran from 6% too small to 10% too large.", "The moments on plutonium are the spins alone, without the orbital moment, which opposes the spin and is usually as large or larger. The real moments on plutonium, and their order, may be quite different, and in many such metals they vanish.", "r²SCAN can give a metal moments that are too large, or that the real one lacks, and can choose the wrong order."], "caution": "Some of these results are doubtful; see the notes after them.", "structure": {"cell": {"a": 7.488, "c": 19.243}, "sites": [["Ba", "3a", 0, 0, 0], ["Ba", "9e", 0.5, 0, 0], ["Th", "9d", 0.5, 0, 0.5], ["Pu", "3b", 0, 0, 0.5], ["N", "6c", 0, 0, 0.231], ["N", "18h", 0.1631, 0.8369, 0.5642]], "relaxed_in": "r²SCAN", "starting_structure": "a calculated one from the Alexandria database"}, "values": {"magnetic_order": "ferromagnetic", "kind_of_order_is_decided_in_this_method": false, "net_moment_μB_per_formula_unit": 4.0, "magnetisation_T": 0.15, "site_moments_μB": {"Pu": 3.78, "N2": -0.07}, "with_spin_orbit": {"sizes_of_spin_moments_μB": {"Pu": 3.55}, "net_spin_moment_μB_per_formula_unit": 3.83}, "without_it_on_the_same_k_points": {"sizes_of_spin_moments_μB": {"Pu": 3.78}, "net_spin_moment_μB_per_formula_unit": 4.0}, "list_of_orders": [{"order": "parallel spins", "energy_meV_per_magnetic_atom": 0}, {"order": "spins opposed in 2/3 of the Pu–Pu pairs at 7.49 Å and 2/3 at 7.74 Å", "energy_meV_per_magnetic_atom": 1.1}, {"order": "spins opposed in none of the Pu–Pu pairs at 7.49 Å and all at 7.74 Å", "energy_meV_per_magnetic_atom": 1.3}, {"order": "spins opposed in 2/3 of the Pu–Pu pairs at 7.49 Å and 1/3 at 7.74 Å", "energy_meV_per_magnetic_atom": 2.0}]}, "ground_state": {"method": "r²SCAN", "program": "dft", "energy_above_hull_meV_per_atom": 47}, "notes_on_the_results": {"notes": ["By their coarse meshes of k-points, the list's energies can be several meV off.", "The magnetic order is undecided, since the lowest states are too close to rank with confidence. One of them has opposed spins and no net moment, and the values are for another.", "This is the lowest state found from four collinear starts. The list's distances and energies, per Pu, are from rougher runs with fewer k-points, on the structure relaxed from parallel spins. With the full k-points, and relaxed only where that promised a gain, the best other state lies 1.1 meV per Pu higher.", "The minority spin has a gap of 0.34 eV, with the Fermi level within 0.05 eV of its upper edge. DFT can miss strong correlation in the 5f bands of plutonium, so the real states at the Fermi level may be quite different.", "The ground state's bands, in r²SCAN, touch or overlap only slightly, and that functional can close a real gap."]}}